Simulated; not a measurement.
{"material": "amorphous Ge₃₂Se₄₃S₂₅", "nominal_atomic_percent": {"Ge": 32.0, "S": 25.0, "Se": 43.0}, "how_its_cells_were_made": "A learned potential (a NEP) cooled 6 melts of about 100 atoms (starting temperature 1200 K) at 0.7 K/ps, under 0.3 GPa, and another, PET-MAD, annealed them. VASP, in r²SCAN+rVV10 without spin, then relaxed each glass's atoms and volume at 0 K. The melts were cooled under a load, which was chosen to bring six trial glasses near their measured densities. So fast a quench leaves more disorder than a real glass has, and the composition may really crystallise or unmix.", "cell": "Number 4 of 6. One cell's values scatter about the glass's.", "atoms_in_the_cell": {"Ge": 32, "S": 25, "Se": 43}, "structure": {"method": "A learned potential's quench, last relaxed in r²SCAN+rVV10 by our DFT code.", "cubic_cell_side_angstrom": 14.43, "positions_angstrom": {"Ge": [[3.97, 6.33, 10.54], [2.28, 3.56, 1.94], [13.03, 6.97, 2.37], [1.93, 7.37, 7.57], [6.87, 4.49, 10.1], [1.24, 5.99, 4.4], [4.81, 9.03, 13.08], [10.17, 8.39, 4.35], [6.23, 6.53, 7.05], [3.61, 13.25, 4.14], [6.24, 1.21, 8.57], [4.79, 12.74, 7.33], [5.81, 8.05, 1.29], [0.22, 13.8, 3.62], [12.84, 0.45, 12.36], [0.93, 8.18, 10.82], [6.62, 8.83, 4.52], [11.11, 13.73, 3.26], [0.75, 4.13, 7.34], [5.79, 12.83, 10.66], [13.01, 10.36, 3.64], [10.53, 12.81, 12.15], [11.76, 6.2, 13.63], [11.66, 13.92, 7.59], [0.14, 1.71, 0.79], [5.11, 1.16, 2.19], [8.25, 12.83, 7.86], [0.38, 1.28, 9.36], [8.64, 0.08, 2.02], [9.55, 5.11, 12.18], [7.19, 6.58, 4.05], [12.47, 9.61, 12.06]], "S": [[8.29, 0.63, 7.89], [0.08, 6.18, 7.92], [0.29, 2.8, 2.72], [6.72, 12.09, 6.45], [3.74, 11.03, 13.0], [13.16, 8.2, 10.47], [2.02, 4.2, 5.5], [11.71, 5.32, 11.57], [2.03, 0.41, 4.39], [9.05, 13.83, 4.14], [0.04, 13.93, 1.35], [7.18, 6.36, 1.82], [12.0, 9.25, 5.34], [5.89, 8.8, 6.6], [13.45, 5.87, 4.28], [9.93, 5.1, 14.37], [10.72, 0.72, 1.57], [5.71, 5.35, 5.08], [4.51, 0.52, 7.34], [4.03, 7.47, 0.04], [5.08, 4.64, 11.46], [5.0, 9.24, 3.01], [3.46, 11.77, 5.82], [6.77, 9.33, 14.15], [4.28, 3.17, 2.8]], "Se": [[4.07, 11.85, 9.39], [1.78, 9.31, 8.88], [8.21, 12.5, 0.8], [2.07, 2.9, 8.88], [10.29, 11.93, 7.2], [13.11, 3.05, 6.95], [11.5, 11.56, 2.29], [0.41, 11.6, 4.5], [0.61, 0.21, 11.47], [5.59, 12.26, 12.95], [3.48, 14.35, 0.93], [5.65, 0.01, 4.15], [1.27, 8.99, 12.98], [8.47, 13.57, 13.16], [13.48, 12.51, 8.26], [8.57, 10.12, 4.03], [7.25, 1.89, 1.42], [7.87, 11.91, 10.01], [13.67, 5.67, 0.47], [8.3, 7.05, 11.8], [6.34, 3.5, 8.02], [4.92, 8.47, 10.78], [2.27, 5.94, 2.27], [12.8, 2.59, 9.22], [10.7, 7.32, 2.29], [12.8, 2.37, 13.76], [1.76, 5.99, 11.28], [0.7, 14.09, 7.67], [5.78, 0.77, 10.84], [12.71, 0.28, 4.71], [12.31, 12.98, 13.68], [9.18, 6.47, 5.42], [11.02, 0.33, 10.81], [14.3, 10.91, 12.91], [3.63, 12.25, 1.99], [8.47, 3.2, 11.29], [2.12, 8.01, 5.32], [10.77, 10.82, 10.9], [14.27, 8.96, 2.2], [11.28, 8.54, 13.79], [2.1, 2.66, 14.18], [3.83, 5.96, 8.14], [7.79, 6.58, 9.5]]}}, "density": {"method": "The volume that VASP's r²SCAN+rVV10 gave after the learned potential's quench.", "known_error": "It was about 4% under the measured density in 32 chalcogenide glasses and films.", "g_per_cm3": 3.6}, "thermal_conductivity": {"method": "Calculated by the harmonic theory of Allen and Feldman, in r²SCAN+rVV10 without spin, by our plane-wave PAW DFT code. That relaxed the cell's atoms again at its volume, to 0.003 eV/Å, and found its force constants by perturbation theory, at 300 eV and Γ. They were interpolated to 4×4×4 wavevectors, with the long-ranged forces of the Born charges. A mode's diffusivity sums its couplings to the others by the heat flux, and we gave that sum's delta function a Gaussian's standard deviation of 0.5 meV, which is four spacings of the lower half of the modes. The modes have Bose–Einstein statistics, and the structure is frozen at every temperature. Anharmonicity, the long free paths of sound waves, any electrons' heat and a film's interfaces are left out.", "known_error": "It usually reads low, and it failed its check on changes. For about 35 chalcogenide glasses and films at room temperature, it gave a median of about 0.75 of the measured value, and 0.6 to 1.15 for eight in ten. Most bulk selenides read about 0.7, as did Ge₂Sb₂Te₅, the best-measured film, while one laboratory's films and two Te-rich glasses mostly read high. It followed the changes among bulk Ge–Ga–Se glasses, but among like tellurides it did worse than assuming none. Other temperatures are unchecked, and many such glasses soften or crystallise below 600 K.", "at_300_k_w_per_m_k": 0.147, "along_x_y_and_z_at_300_k_w_per_m_k": [0.165, 0.119, 0.156], "by_temperature_w_per_m_k": {"100 K": 0.126, "150 K": 0.137, "200 K": 0.142, "250 K": 0.145, "300 K": 0.147, "400 K": 0.149, "500 K": 0.149, "600 K": 0.15}}, "dielectric_response": {"method": "Perturbation theory in r²SCAN+rVV10 by our DFT code, on one shifted k-point, with the ions' part from the harmonic modes at Γ. One soft mode can dominate that part in a cell.", "known_error": "These weren't checked against measurements, and defect levels in a quenched cell's gap can inflate them. In 99 chalcogenide cells the electronic constant was a median 6% above that of a method in VASP, and the static one 9%.", "electronic_dielectric_constant": 5.42, "static_dielectric_constant": 7.45, "mean_born_charges_e": {"Ge": 2.39, "S": -1.44, "Se": -0.94}}, "run_times": ["r²SCAN+rVV10 relaxation, perturbation theory with a field and Allen–Feldman sums in our DFT code (100 atoms): 916 s on 16 vCPUs (AMD EPYC)."]}